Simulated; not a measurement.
{"formula": "Ti2Nb4C3As3", "space_group": "C2/c", "property": "orbital make-up of the electronic states", "method": {"name": "r²SCAN, with Löwdin's projections of the states", "program": "our DFT code", "known_error": "In our tests on 61 crystals, our DFT code and VASP agreed within 0.05 eV on a centre and 1 point on a share nine times in ten, but another choice of orbitals often changes a share by 10 to 60% of itself, and typically moves a centre by 0.1 eV, or by 0.3 for an early metal's d and 0.7 for a metal's p."}, "notes": ["Our DFT code projects the states on free atoms' orbitals, made orthogonal by Löwdin's method, and our own script averages over energy, so counts and shares are approximate.", "A shell's centre is the mean energy of the middle 80% of its filled states, over all its element's atoms, and its marks are the means around their 10% and 90% points. Its count includes its share of the bonds, so a formally empty shell has one too.", "Energies are from the Fermi level, and states are counted down to −17 eV. A shell may have gaps between its marks, so its centre is a mean and needn't be a level. Weight in a distant band can pull a mark far out, and the centre too.", "Densities of states are of both spins, and are converged to about 5%, except beside narrow peaks and in dips. Those at the Fermi level are averaged over about 0.1 eV, so beside a steep edge they take in its tail.", "The rest of the states lies in shells that aren't named, such as most elements' outer s, or in no orbital, as between the atoms. Most metals' empty p shells aren't projected on, so their neighbours' counts and shares take in part of that weight."], "structure": {"cell": {"a": 9.9, "b": 5.721, "c": 12.288, "beta": 105.57}, "sites": [["Ti", "8f", 0.0506, 0.0826, 0.9046], ["Nb", "8f", 0.1149, 0.4151, 0.0955], ["Nb", "8f", 0.2191, 0.4173, 0.4047], ["C", "4c", 0.25, 0.25, 0], ["C", "8f", 0.0814, 0.2438, 0.5], ["As", "4e", 0, 0.593, 0.25], ["As", "8f", 0.1619, 0.0787, 0.2499]], "relaxed_in": "r²SCAN", "starting_structure": "a calculated one from the Open Quantum Materials Database"}, "values": {"filled_shells": {"Ti 3d": {"electrons_per_atom": 2.9, "centre_eV": -2.9, "lower_mark_eV": null, "upper_mark_eV": -0.6}, "Nb 4d": {"electrons_per_atom": 4.1, "centre_eV": null, "lower_mark_eV": null, "upper_mark_eV": -0.9}, "C 2p": {"electrons_per_atom": 3.3, "centre_eV": -4.25, "lower_mark_eV": -5.8, "upper_mark_eV": -2.7}, "As 4s": {"electrons_per_atom": 1.5, "centre_eV": -11.71, "lower_mark_eV": -13.0, "upper_mark_eV": -8.7}, "As 4p": {"electrons_per_atom": 3.6, "centre_eV": -3.8, "lower_mark_eV": -6.1, "upper_mark_eV": -1.3}}, "states_at_the_fermi_level_per_eV_per_atom": 0.25, "mean_states_per_eV_per_atom_in_ranges_from_the_fermi_level": {"−1.5 to 0 eV": 0.39, "−0.3 to 0 eV": 0.23, "0 to 0.3 eV": 0.29, "0 to 1.5 eV": 0.45}, "shares_at_the_fermi_level_percent": {"Nb 4d": 53, "Ti 3d": 29, "As 4p": 9, "C 2p": 5, "As 4s": 1, "the rest": 2}, "states_at_the_fermi_level_per_eV_per_atom_of_its_element": {"Ti 3d": 0.43, "Nb 4d": 0.39, "C 2p": 0.053, "As 4s": 0.011, "As 4p": 0.085}}, "ground_state": {"method": "r²SCAN", "program": "our DFT code", "energy_above_hull_meV_per_atom": 0, "magnetic_order": "none"}, "notes_on_the_results": {"notes": ["Part of Nb 4d lies far down, among the s bands, which pull its lower mark down to −8.9 eV, and can pull its centre too, which comes out at −3.57 eV, so neither is given as a value.", "Part of Ti 3d lies far down, among the s bands, which pull its lower mark down to −7.4 eV, so that isn't given as a value.", "Within 1.5 eV of the Fermi level the density of states, per eV and atom and averaged over about 0.1 eV, is highest (0.77) at the upper end of that range. Within 1.5 eV of the Fermi level it is lowest (0.19) at −0.40 eV."]}, "run_times": {"this_property": ["Our DFT code, r²SCAN single point with density of states (24 atoms, 147 k-points, 1,176-point k-mesh for the density of states): 3.3 min on 16 vCPUs (Intel Xeon)."]}}